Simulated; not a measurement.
{"material": "Fm-3m ZrB₁₂(110) on Fm-3m Pd(110)", "family": "joints between two conductors", "design": {"substrate": "Pd", "film": "ZrB12", "fit": 1}, "method": "One abrupt interface between two stoichiometric slabs in vacuum, at 0 K, with the film strained to the substrate. Indices are on the axes of each space group's standard setting. Each crystal was relaxed beforehand in r²SCAN+rVV10 in VASP. The learned potential PET-MAD ranked its faces and endings, and with D3 chose the arrangement, and but for magnetic metals and some other magnets set the film's thinning and inner displacements and each slab's far face, which DFT holds as they are. r²SCAN+rVV10 in our DFT code (PAW, 480 eV, dipole correction) relaxed up to 6 Å on each side of the interface, and the same atoms of each slab alone, for up to three pairs of endings. The values are those of the pair with the highest work of separation less the cost of its two cuts, which is the potential's less what the bare slabs gain in DFT.", "check_against_measurements": {"summary": "The works were compared with published values for 30 pairs. The 6 pairs of solid elements, whose values rest on estimated surface energies, were 0.27 J/m² off (root mean square), but the 24 of a metal on a carbide, nitride or boride, mostly measured as liquid drops and then raised by 28% (the median by which the solid metals' calculated surface energies exceed their liquids' measured surface tensions), were 1.3 J/m² too high on average, and their differences hardly beat predicting none (1.15 against 1.26 J/m²). The work functions of 41 faces, nearly all of elements, were 0.31 eV off, and 0.11 eV too low on average. Works between other compounds, and the distance, are unchecked. About a fifth of the library was added after this comparison: most of its magnets, ordered alloys and semimetals, every crystal of over 24 atoms, and those with Pr, Nd or a noble gas.", "properties": {"work of separation": {"bar": "missed, with an error in a change of 1.18 J/m², against a bar of 0.45 and 1.44 for predicting no change", "least_change_taken_as_resolved": "1.45 J/m²"}, "contact potential": {"bar": "missed, with an error in a change of 0.41 eV, against a bar of 0.30 and 0.82 for predicting no change", "least_change_taken_as_resolved": "0.45 eV"}}}, "warnings": ["Nothing tests whether the two crystals would react, or whether this interface could be grown. Other faces, endings or oxygen contents can give very different values."], "substrate": {"formula": "Pd", "space_group": "Fm-3m", "lattice_lengths_A": [3.897, 3.897, 3.897], "face": "(110)", "cells_in_the_ending": 1, "outer_planes_before_relaxing": "Pd, Pd at 1.4 Å, Pd at 2.8 Å", "bare_work_function_eV": 4.87}, "film": {"formula": "ZrB12", "space_group": "Fm-3m", "lattice_lengths_A": [7.388, 7.388, 7.388], "face": "(110)", "cells_in_the_ending": 1, "outer_planes_before_relaxing": "ZrB₂, B₅ at 0.9 Å, B₅ at 1.7 Å, ZrB₂ at 2.6 Å", "note": "The lattice lengths are the unstrained crystal's, and the bare levels the strained film's.", "bare_work_function_eV": 4.37}, "fit": "3 cells of ZrB₁₂(110) on 11 of Pd(110), with [1-1-2] along [3-3-2], in 118.1 Å² and 255 atoms; the film is strained by +1.0% and +1.0% in the plane and −0.1% along its normal", "values": {"work_of_separation_J_per_m2": 3.98, "shortest_distance_across_A": 2.04, "contact_potential_eV": -0.5}, "standard_errors": {"work_of_separation_J_per_m2": 0.19, "contact_potential_eV": 0.21, "shortest_distance_across_A": 0.02}, "definitions": {"work_of_separation_J_per_m2": "The energy to part the interface into two relaxed slabs, with the film still strained.", "shortest_distance_across_A": "The shortest distance between an atom of the substrate and one of the film.", "contact_potential_eV": "The film's work function less the substrate's, on the bare faces that join.", "standard_errors": "Rough allowances for tied endings, a field in a slab, charge in r²SCAN's bands or a semimetal's gap on the k-mesh. They aren't statistical, and leave out the method's own error."}, "search": ["the learned potential PET-MAD, with D3's dispersion, relaxed 30 placings of 3 pairs of endings, and has a work of separation of 4.12 J/m² for this one", "ZrB₁₂ ends, before relaxing and in one cell of its face, in ZrB₂, B₅ at 0.9 Å, B₅ at 1.7 Å, ZrB₂ at 2.6 Å"], "other_endings": ["in the same DFT with ZrB₁₂ ending in B₅, ZrB₂ at 0.9 Å, B₅ at 1.8 Å, B₅ at 2.6 Å, which ranks 0.02 J/m² behind: contact potential −0.08 eV and work of separation 4.35 J/m² (its joined cell's furthest atom, of B, moved 1.93 Å; less sure, for a rearranged joined cell and a rearranged bare slab)", "in the same DFT with ZrB₁₂ ending in B₅, B₅ at 0.9 Å, ZrB₂ at 1.8 Å, B₅ at 2.6 Å, which ranks 0.19 J/m² behind: contact potential +0.21 eV and work of separation 3.75 J/m² (its joined cell's furthest atom, of Pd, moved 1.03 Å)", "another pair of endings ties with the first, in this ranking or in the potential's alone, so its values could have come first"], "bonding": "shortest distance across 2.04 Å (B–Pd, the film's atom first); contacts within 1.17 times their covalent radii and 0.7 Å of both atoms' shortest: B–Pd 22.0 per nm² at 2.04–2.44 Å, Zr–Pd 5.9 per nm² at 2.61–3.00 Å", "structure": {"cell_A": [[-8.267, -3.897, 0.0], [5.512, -11.692, 0.0], [0.0, 0.0, 34.56]], "symbols": "Pd Pd Pd Pd Pd Pd Pd Pd Pd Pd Pd Pd Pd Pd Pd Pd Pd Pd Pd Pd Pd Pd Pd Pd Pd Pd Pd Pd Pd Pd Pd Pd Pd Pd Pd Pd Pd Pd Pd Pd Pd Pd Pd Pd Pd Pd Pd Pd Pd Pd Pd Pd Pd Pd Pd Pd Pd Pd Pd Pd Pd Pd Pd Pd Pd Pd Pd Pd Pd Pd Pd Pd Pd Pd Pd Pd Pd Pd Pd Pd Pd Pd Pd Pd Pd Pd Pd Pd Pd Pd Pd Pd Pd Pd Pd Pd Pd Pd Pd B B B B B B B B B B Zr B B B B B B B B B B B B Zr B B B B B B B B B B B B Zr B B B B B B B B B B B B Zr B B B B B B B B B B B B Zr B B B B B B B B B B B B Zr B B B B B B B B B B B B Zr B B B B B B B B B B B B Zr B B B B B B B B B B B B Zr B B B B B B B B B B B B Zr B B B B B B B B B B B B Zr B B B B B B B B B B B B Zr B B", "substrate_atoms": 99, "positions_from_the_learned_potential_A": [[-5.5, -7.79, 6.54], [-4.13, -5.84, 7.81], [-5.51, -7.79, 9.22], [-4.13, -5.84, 10.59], [-5.51, -7.79, 11.94], [-4.15, -5.8, 13.34], [-5.52, -7.78, 14.62], [-4.16, -5.76, 16.15], [-5.55, -7.7, 17.42], [-5.5, -3.9, 6.54], [-4.13, -1.95, 7.81], [-5.51, -3.9, 9.22], [1.38, -13.64, 10.59], [-5.51, -3.9, 11.94], [1.38, -13.62, 13.33], [-5.47, -3.81, 14.81], [1.6, -13.27, 16.05], [-5.29, -2.75, 17.71], [-2.75, -11.69, 6.54], [-1.37, -9.74, 7.81], [-2.75, -11.69, 9.22], [-1.38, -9.74, 10.59], [-2.76, -11.69, 11.94], [-1.4, -9.72, 13.34], [-2.84, -11.62, 14.75], [-1.5, -9.66, 16.1], [-3.51, -11.3, 17.6], [-2.75, -7.79, 6.54], [-1.37, -5.84, 7.81], [-2.75, -7.79, 9.22], [-1.38, -5.84, 10.59], [-2.76, -7.79, 11.94], [-1.38, -5.87, 13.31], [-2.78, -7.73, 14.69], [-1.42, -5.84, 16.07], [-2.92, -7.72, 17.55], [-2.75, -3.9, 6.54], [-1.37, -1.95, 7.81], [-2.75, -3.9, 9.22], [-1.38, -1.95, 10.59], [-2.76, -3.9, 11.94], [-1.36, -1.97, 13.3], [-2.76, -3.88, 14.69], [-1.2, -2.11, 15.99], [-2.79, -3.84, 17.42], [0.01, -11.69, 6.54], [1.38, -9.74, 7.81], [0.01, -11.69, 9.22], [1.38, -9.74, 10.59], [0.0, -11.69, 11.94], [1.36, -9.76, 13.38], [-0.12, -11.71, 14.66], [1.25, -10.37, 16.38], [-0.85, -11.75, 17.55], [0.01, -7.79, 6.54], [1.38, -5.84, 7.81], [0.01, -7.79, 9.22], [1.38, -5.84, 10.59], [0.0, -7.79, 11.94], [1.39, -5.91, 13.34], [0.02, -7.86, 14.78], [1.36, -5.94, 16.15], [-0.2, -7.73, 17.54], [0.01, -3.9, 6.54], [-6.88, -5.84, 7.81], [0.01, -3.9, 9.22], [-6.89, -5.84, 10.59], [0.0, -3.9, 11.94], [-6.88, -5.83, 13.28], [0.04, -4.01, 14.65], [-6.8, -5.95, 15.92], [0.08, -4.0, 17.46], [-8.26, -3.9, 6.54], [-1.37, -13.64, 7.81], [-8.26, -3.9, 9.22], [-1.38, -13.64, 10.59], [0.0, 0.0, 11.94], [-1.39, -13.65, 13.28], [-8.23, -3.95, 14.71], [-1.53, -13.64, 15.94], [-7.56, -4.14, 17.49], [2.76, -11.69, 6.54], [4.14, -9.74, 7.81], [2.76, -11.69, 9.22], [4.13, -9.74, 10.59], [2.76, -11.69, 11.94], [4.16, -9.71, 13.33], [2.88, -11.63, 14.62], [4.13, -9.72, 16.12], [3.53, -11.89, 17.47], [2.76, -7.79, 6.54], [-4.13, -9.74, 7.81], [2.76, -7.79, 9.22], [-4.13, -9.74, 10.59], [2.76, -7.79, 11.94], [-4.14, -9.75, 13.29], [2.72, -7.86, 14.75], [-4.25, -9.58, 15.95], [2.33, -8.33, 17.44], [-5.43, -7.17, 27.99], [0.25, -5.31, 27.97], [-1.45, -1.22, 28.02], [-2.8, -4.78, 27.96], [0.22, -1.52, 28.02], [1.63, -4.47, 27.58], [-2.97, -1.81, 27.36], [-3.79, -3.51, 27.58], [-6.82, -6.49, 27.36], [5.12, -11.77, 27.29], [-0.91, -3.05, 26.24], [2.43, -5.55, 26.46], [-5.21, -5.95, 26.64], [-0.43, -0.32, 25.57], [-3.14, -1.76, 25.59], [1.37, -4.36, 25.64], [-6.65, -6.5, 25.59], [-3.51, -3.5, 25.64], [-1.83, -1.09, 24.75], [0.07, -4.97, 24.73], [0.62, -1.52, 24.75], [-2.5, -4.52, 24.73], [-5.5, -7.56, 24.74], [-5.05, -4.98, 23.86], [-0.76, -2.19, 23.86], [-1.06, -3.87, 23.86], [-5.55, -7.57, 23.06], [-0.02, -4.97, 22.94], [-1.81, -1.06, 22.96], [-2.42, -4.52, 22.92], [0.58, -1.51, 22.95], [1.34, -4.37, 22.17], [-3.15, -1.73, 22.19], [-3.47, -3.48, 22.14], [-6.67, -6.5, 22.15], [-0.44, -0.34, 22.05], [-0.83, -3.01, 21.35], [2.42, -5.47, 21.28], [-5.26, -5.86, 21.33], [5.08, -11.86, 20.33], [-3.13, -1.81, 20.42], [1.31, -4.34, 20.41], [-6.67, -6.49, 20.37], [-3.7, -3.55, 20.36], [-1.81, -1.13, 19.55], [0.08, -5.01, 19.47], [0.54, -1.51, 19.47], [-2.79, -4.67, 19.43], [-5.58, -7.59, 19.52], [-5.1, -5.15, 18.9], [-0.8, -2.32, 18.66], [-1.29, -3.97, 18.98], [1.92, -8.47, 27.99], [-0.67, -10.5, 27.97], [-2.37, -6.42, 28.02], [-3.72, -9.97, 27.96], [-0.7, -6.72, 28.02], [0.71, -9.66, 27.58], [-3.89, -7.01, 27.36], [-4.71, -8.7, 27.58], [0.53, -7.79, 27.36], [-1.31, -5.27, 27.29], [-1.83, -8.24, 26.24], [1.51, -10.75, 26.46], [2.13, -7.25, 26.64], [-1.35, -5.51, 25.57], [-4.06, -6.96, 25.59], [0.45, -9.56, 25.64], [0.7, -7.8, 25.59], [-4.43, -8.7, 25.64], [-2.75, -6.29, 24.75], [-0.85, -10.17, 24.73], [-0.3, -6.72, 24.75], [-3.42, -9.71, 24.73], [1.85, -8.86, 24.74], [2.3, -6.28, 23.86], [-1.68, -7.39, 23.86], [-1.98, -9.06, 23.86], [1.86, -8.9, 23.04], [-0.84, -10.1, 22.95], [-2.78, -6.27, 22.97], [-3.41, -9.7, 22.98], [-0.28, -6.72, 22.94], [0.45, -9.46, 22.05], [-4.14, -6.92, 22.19], [-4.46, -8.68, 22.15], [0.84, -7.75, 22.18], [-1.4, -5.66, 21.97], [-2.1, -8.15, 21.45], [1.55, -10.66, 21.38], [2.21, -7.18, 21.17], [-1.45, -5.69, 20.17], [-4.19, -7.0, 20.42], [0.76, -9.63, 20.21], [0.75, -7.82, 20.43], [-4.49, -8.73, 20.34], [-2.96, -6.37, 19.45], [-0.66, -10.31, 19.34], [-0.11, -6.7, 19.49], [-3.48, -9.83, 19.43], [2.02, -8.58, 19.52], [2.23, -6.14, 18.87], [-1.61, -7.45, 19.14], [-1.89, -9.15, 19.11], [1.0, -13.66, 27.99], [-7.1, -4.01, 27.97], [-3.29, -11.62, 28.02], [3.63, -11.27, 27.96], [-1.62, -11.91, 28.02], [-5.72, -3.17, 27.58], [3.46, -8.3, 27.36], [2.64, -10.0, 27.58], [-0.39, -12.98, 27.36], [-2.23, -10.47, 27.29], [-2.75, -13.44, 26.24], [-4.92, -4.25, 26.46], [1.22, -12.44, 26.64], [-2.27, -10.71, 25.57], [3.29, -8.26, 25.59], [-5.98, -3.06, 25.64], [-0.22, -13.0, 25.59], [2.92, -9.99, 25.64], [-3.67, -11.48, 24.75], [-7.28, -3.67, 24.73], [-1.22, -11.91, 24.75], [3.93, -11.01, 24.73], [-4.58, -2.36, 24.74], [1.38, -11.47, 23.86], [-2.6, -12.59, 23.86], [-2.9, -14.26, 23.86], [-4.56, -2.39, 23.06], [-7.3, -3.66, 22.98], [-3.64, -11.46, 22.97], [3.98, -10.97, 22.95], [-1.2, -11.87, 22.98], [-5.98, -3.03, 22.18], [3.24, -8.17, 22.23], [3.02, -9.9, 22.06], [-0.16, -12.97, 22.23], [-2.25, -10.7, 22.08], [-2.59, -13.41, 21.46], [-4.92, -4.2, 21.41], [1.24, -12.36, 21.34], [-2.15, -10.51, 20.35], [3.46, -8.37, 20.52], [-5.85, -3.13, 20.39], [-0.22, -13.01, 20.49], [2.7, -10.0, 20.27], [-3.39, -11.6, 19.71], [-7.18, -3.77, 19.54], [-1.31, -11.94, 19.67], [3.75, -11.08, 19.44], [-4.58, -2.27, 19.58], [1.38, -11.66, 18.97], [-2.52, -12.83, 18.63], [-2.99, -14.43, 18.88]], "relaxed_positions_A": [[-5.5, -7.79, 6.54], [-4.13, -5.84, 7.81], [-5.51, -7.79, 9.22], [-4.13, -5.84, 10.59], [-5.51, -7.79, 11.94], [-4.14, -5.8, 13.35], [-5.53, -7.76, 14.62], [-4.14, -5.79, 16.19], [-5.58, -7.71, 17.46], [-5.5, -3.9, 6.54], [-4.13, -1.95, 7.81], [-5.51, -3.9, 9.22], [1.38, -13.64, 10.59], [-5.51, -3.9, 11.94], [1.4, -13.62, 13.34], [-5.44, -3.84, 14.81], [1.63, -13.29, 16.05], [-5.25, -2.76, 17.73], [-2.75, -11.69, 6.54], [-1.37, -9.74, 7.81], [-2.75, -11.69, 9.22], [-1.38, -9.74, 10.59], [-2.76, -11.69, 11.94], [-1.4, -9.73, 13.33], [-2.82, -11.66, 14.77], [-1.51, -9.69, 16.07], [-3.6, -11.1, 17.67], [-2.75, -7.79, 6.54], [-1.37, -5.84, 7.81], [-2.75, -7.79, 9.22], [-1.38, -5.84, 10.59], [-2.76, -7.79, 11.94], [-1.36, -5.87, 13.32], [-2.76, -7.72, 14.68], [-1.42, -5.87, 16.1], [-2.97, -7.83, 17.6], [-2.75, -3.9, 6.54], [-1.37, -1.95, 7.81], [-2.75, -3.9, 9.22], [-1.38, -1.95, 10.59], [-2.76, -3.9, 11.94], [-1.36, -1.96, 13.33], [-2.74, -3.9, 14.71], [-1.21, -2.08, 16.01], [-2.77, -3.87, 17.42], [0.01, -11.69, 6.54], [1.38, -9.74, 7.81], [0.01, -11.69, 9.22], [1.38, -9.74, 10.59], [0.0, -11.69, 11.94], [1.37, -9.75, 13.37], [-0.08, -11.7, 14.65], [1.2, -10.36, 16.42], [-0.9, -11.73, 17.59], [0.01, -7.79, 6.54], [1.38, -5.84, 7.81], [0.01, -7.79, 9.22], [1.38, -5.84, 10.59], [0.0, -7.79, 11.94], [1.41, -5.92, 13.36], [0.03, -7.87, 14.79], [1.36, -5.96, 16.18], [-0.25, -7.77, 17.55], [0.01, -3.9, 6.54], [-6.88, -5.84, 7.81], [0.01, -3.9, 9.22], [-6.89, -5.84, 10.59], [0.0, -3.9, 11.94], [-6.89, -5.82, 13.28], [0.04, -4.01, 14.68], [-6.81, -5.94, 15.93], [0.05, -4.01, 17.47], [-8.26, -3.9, 6.54], [-1.37, -13.64, 7.81], [-8.26, -3.9, 9.22], [-1.38, -13.64, 10.59], [0.0, 0.0, 11.94], [-1.37, -13.65, 13.28], [-8.22, -3.92, 14.73], [-1.4, -13.65, 15.91], [-7.55, -4.15, 17.53], [2.76, -11.69, 6.54], [4.14, -9.74, 7.81], [2.76, -11.69, 9.22], [4.13, -9.74, 10.59], [2.76, -11.69, 11.94], [4.17, -9.71, 13.36], [2.9, -11.57, 14.69], [4.28, -9.71, 16.34], [3.51, -11.92, 17.57], [2.76, -7.79, 6.54], [-4.13, -9.74, 7.81], [2.76, -7.79, 9.22], [-4.13, -9.74, 10.59], [2.76, -7.79, 11.94], [-4.14, -9.76, 13.28], [2.75, -7.91, 14.82], [-4.26, -9.57, 15.87], [2.32, -8.36, 17.48], [-5.5, -7.17, 28.06], [0.18, -5.31, 28.04], [-1.52, -1.23, 28.09], [-2.87, -4.78, 28.03], [0.15, -1.52, 28.1], [1.56, -4.47, 27.65], [-3.05, -1.82, 27.43], [-3.87, -3.51, 27.65], [-6.89, -6.49, 27.43], [5.05, -11.77, 27.36], [-0.98, -3.05, 26.31], [2.36, -5.56, 26.53], [-5.29, -5.95, 26.71], [-0.5, -0.32, 25.64], [-3.21, -1.77, 25.66], [1.29, -4.37, 25.71], [-6.72, -6.51, 25.66], [-3.58, -3.5, 25.71], [-1.9, -1.1, 24.83], [-0.0, -4.98, 24.8], [0.55, -1.53, 24.82], [-2.57, -4.52, 24.8], [-5.57, -7.56, 24.82], [-5.12, -4.98, 23.93], [-0.83, -2.2, 23.93], [-1.13, -3.87, 23.94], [-5.62, -7.59, 23.14], [-0.12, -4.96, 22.98], [-1.93, -1.07, 23.06], [-2.48, -4.52, 22.97], [0.55, -1.53, 23.05], [1.25, -4.36, 22.23], [-3.26, -1.73, 22.26], [-3.56, -3.49, 22.2], [-6.72, -6.49, 22.22], [-0.52, -0.42, 22.17], [-0.95, -2.85, 21.36], [2.35, -5.46, 21.37], [-5.31, -5.84, 21.38], [4.99, -12.1, 20.5], [-3.25, -1.78, 20.49], [1.27, -4.34, 20.46], [-6.71, -6.48, 20.42], [-3.72, -3.53, 20.41], [-1.91, -1.12, 19.63], [0.02, -5.0, 19.51], [0.52, -1.53, 19.51], [-2.81, -4.66, 19.46], [-5.63, -7.59, 19.55], [-5.15, -5.15, 18.94], [-0.86, -2.3, 18.71], [-1.32, -3.94, 19.05], [1.85, -8.47, 28.06], [-0.74, -10.51, 28.04], [-2.44, -6.43, 28.09], [-3.79, -9.98, 28.03], [-0.77, -6.72, 28.1], [0.64, -9.67, 27.65], [-3.96, -7.01, 27.43], [-4.78, -8.71, 27.65], [0.46, -7.79, 27.43], [-1.38, -5.28, 27.36], [-1.9, -8.25, 26.31], [1.44, -10.75, 26.53], [2.06, -7.25, 26.71], [-1.42, -5.52, 25.64], [-4.13, -6.97, 25.66], [0.38, -9.56, 25.71], [0.63, -7.81, 25.66], [-4.5, -8.7, 25.71], [-2.82, -6.29, 24.83], [-0.92, -10.17, 24.8], [-0.37, -6.72, 24.82], [-3.49, -9.72, 24.8], [1.78, -8.86, 24.82], [2.23, -6.28, 23.93], [-1.75, -7.4, 23.93], [-2.05, -9.07, 23.94], [1.81, -8.85, 23.12], [-0.89, -10.11, 23.04], [-2.85, -6.27, 23.03], [-3.48, -9.68, 23.05], [-0.37, -6.73, 23.0], [0.42, -9.5, 22.15], [-4.23, -6.91, 22.26], [-4.52, -8.66, 22.21], [0.72, -7.77, 22.2], [-1.47, -5.69, 22.02], [-2.08, -8.15, 21.54], [1.49, -10.68, 21.41], [2.16, -7.16, 21.3], [-1.5, -5.73, 20.22], [-4.25, -6.98, 20.48], [0.65, -9.62, 20.29], [0.76, -7.81, 20.44], [-4.58, -8.72, 20.41], [-3.01, -6.37, 19.5], [-0.75, -10.32, 19.41], [-0.16, -6.71, 19.49], [-3.54, -9.8, 19.5], [1.98, -8.71, 19.51], [2.14, -6.14, 18.91], [-1.67, -7.43, 19.21], [-1.94, -9.11, 19.22], [0.93, -13.67, 28.06], [-7.17, -4.01, 28.04], [-3.36, -11.62, 28.09], [3.56, -11.28, 28.03], [-1.69, -11.92, 28.1], [-5.79, -3.17, 27.65], [3.38, -8.31, 27.43], [2.56, -10.01, 27.65], [-0.46, -12.99, 27.43], [-2.3, -10.47, 27.36], [-2.82, -13.44, 26.31], [-4.99, -4.26, 26.53], [1.14, -12.45, 26.71], [-2.34, -10.72, 25.64], [3.22, -8.26, 25.66], [-6.06, -3.07, 25.71], [-0.29, -13.0, 25.66], [2.85, -10.0, 25.71], [-3.74, -11.49, 24.83], [-7.35, -3.68, 24.8], [-1.29, -11.92, 24.82], [3.86, -11.02, 24.8], [-4.65, -2.37, 24.82], [1.31, -11.48, 23.93], [-2.67, -12.59, 23.93], [-2.97, -14.27, 23.94], [-4.66, -2.4, 23.14], [-7.38, -3.67, 23.05], [-3.68, -11.46, 23.03], [3.9, -11.0, 23.03], [-1.32, -11.87, 23.03], [-6.07, -3.03, 22.24], [3.23, -8.2, 22.27], [2.91, -9.94, 22.18], [-0.26, -12.97, 22.29], [-2.3, -10.64, 22.14], [-2.79, -13.62, 21.36], [-5.0, -4.18, 21.4], [1.14, -12.36, 21.38], [-2.22, -10.5, 20.43], [3.38, -8.31, 20.54], [-6.03, -3.09, 20.44], [-0.35, -13.0, 20.54], [2.77, -10.01, 20.38], [-3.43, -11.59, 19.75], [-7.36, -3.75, 19.61], [-1.44, -11.94, 19.71], [3.84, -11.08, 19.58], [-4.69, -2.28, 19.63], [1.35, -11.61, 19.0], [-2.61, -12.73, 18.57], [-3.16, -14.3, 18.52]], "largest_force_eV_per_A": 0.068}, "run_times": ["structure search with the learned potential PET-MAD and D3 (255 atoms): 1,024 s on 16 vCPUs (AMD EPYC).", "r²SCAN+rVV10 relaxation of a slab in our DFT code, 8 runs (99 to 255 atoms): 107 to 3,726 s each on 16 vCPUs (AMD EPYC, Intel Xeon).", "r²SCAN+rVV10 single point of a slab in our DFT code, 3 runs (255 atoms): 295 to 965 s each on 60 vCPUs (AMD EPYC, Intel Xeon).", "r²SCAN+rVV10 single point of a slab in our DFT code, 4 runs (99 to 156 atoms): 78 to 240 s each on 16 vCPUs (AMD EPYC, Intel Xeon)."]}